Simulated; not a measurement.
{"formula": "Mn3Pd5Sn2", "space_group": "R-3m", "property": "plasma frequency and Fermi velocity", "method": {"name": "r²SCAN", "program": "The DFT code and BoltzTraP2 26.3.1", "known_error": "In our tests on 28 metals, its plasma frequencies missed the measured ones by 13% in the median and were mostly too high, most of all in the magnets Fe and FeSn, at 1.7 and 2.6 times the measured."}, "notes": ["BoltzTraP2 interpolated the bands from 1403 irreducible k-points. The sums over the Fermi surface are at 300 K, without spin–orbit coupling. The plasma frequency is Drude's, unscreened. All electrons are taken to have one mean free path λ, which isn't calculated. Correlations that make electrons heavier are left out.", "These are the figures of the magnetic order that is given, and can change much with that order.", "The remaining notes are on the crystal's structure and ground state.", "r²SCAN can give a metal moments that are too large, or that the real one lacks, and can choose the wrong order."], "structure": {"cell": {"a": 4.493, "c": 55.123}, "sites": [["Mn", "3a", 0, 0, 0], ["Mn", "3b", 0, 0, 0.5], ["Mn", "6c", 0, 0, 0.0994], ["Mn", "6c", 0, 0, 0.3016], ["Pd", "6c", 0, 0, 0.049], ["Pd", "6c", 0, 0, 0.15], ["Pd", "6c", 0, 0, 0.2508], ["Pd", "6c", 0, 0, 0.3497], ["Pd", "6c", 0, 0, 0.4497], ["Sn", "6c", 0, 0, 0.2004], ["Sn", "6c", 0, 0, 0.3994]], "relaxed_in": "r²SCAN", "starting_structure": "a calculated one from the Materials Project"}, "values": {"plasma_frequency_eV": 5.22, "rms_fermi_velocity_1e5_m_per_s": 6.53, "resistivity_times_mean_free_path_1e-16_ohm_m2": 12.5, "lowest_plasma_frequency_eV": 4.45, "highest_plasma_frequency_eV": 5.57, "resistivity_times_mean_free_path_along_best_axis_1e-16_ohm_m2": 11.0, "resistivity_times_mean_free_path_along_worst_axis_1e-16_ohm_m2": 16.8, "spin_polarisation_of_current_percent": 30}, "ground_state": {"method": "r²SCAN", "program": "dft", "energy_above_hull_meV_per_atom": 17, "magnetic_order": "ferrimagnetic"}, "notes_on_the_results": {"notes": ["The plasma frequency is 5.57 eV in the ab plane and 4.45 along c, with a root mean square of 5.22.", "The resistivity times λ is 11.0 × 10⁻¹⁶ Ω m² in the ab plane and 16.8 along c, with a harmonic mean of 12.5.", "The mean plasma frequency is 4.21 eV for the majority spin and 3.09 eV for the minority spin, which add in squares. In these sums the two spins have 0.18 and 0.21 states per eV and atom, with root-mean-square velocities of 7.72 and 5.29 × 10⁵ m/s. With one relaxation time, the current's spin polarisation is 30%, in favour of the majority spin."]}, "run_times": {"this_property": ["r²SCAN single point with band energies, 20 runs (20 atoms, 361 k-points, spin-polarised): from 56 s (bands at 196 k-points) to 3.9 min (bands at 234 k-points) on 16 vCPUs, summing to 39 min.", "BoltzTraP2, band interpolation and Boltzmann transport, 5 runs (20 atoms): from 10 s (23 bands, 30 irreducible k-points) to 25 s (24 bands, 1,403 irreducible k-points) on 4 vCPUs (AMD EPYC), summing to 72 s.", "Together these used 11 vCPU-hours."]}}